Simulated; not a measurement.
{"property": "adsorption energy", "adsorbate": "CoCp(CO)2", "adsorbate_name": "dicarbonyl(cyclopentadienyl)cobalt", "adsorbate_formula": "C7H5CoO2", "surface": "TiN(111), with a full layer of O in the places of the next N, and H on one O in three", "series": ["Adsorption of CoCp(CO)2 on the metals, nitrides and oxides that meet in selective deposition, changing the surface", "Adsorption of CoCp(CO)2 on TiN(111), changing how the surface is ended"], "definition": "The energy of the slab with one adsorbate, less those of the relaxed clean slab and the free adsorbate, so that a negative one means binding. It has no zero-point, thermal or spin–orbit term.", "method": "Plane-wave PAW DFT, with a dipole correction and Gaussian smearing of 0.2 eV, extrapolated to none. r²SCAN+rVV10 relaxed the slabs at a cutoff of 570 eV with a shifted 2×2 mesh, and their energies are single points with a shifted 3×3 mesh. rev-vdW-DF2 and vdW-DF2 each relaxed the lowest structure and its references again, with no search of its own (so a looser form may be lower in it) and with the slab scaled to its own lattice, at 510 eV (570 for vdW-DF2). The free adsorbate is in a box, at Γ with 0.01 eV of smearing, relaxed from a conformer that the learned potential OrbMol chose. The DFT code's cutoffs are the middle of a smooth edge, and its single points have its search for lower electronic states. The slab's runs have no spin, and that with the adsorbate was tested for a magnetic state.", "slab": "The slab was cut from the bulk crystal, with 7 atomic layers, of which 4 are Ti. The lowest 3 are held at the bulk's places. A held layer of O covers its back. Its cell has 48 Ti, 36 N, 24 O and 4 H, and one adsorbate on one side, which is 1.08 per nm².", "search": "The learned potential PET-MAD with D3 and another learned potential proposed poses from 240 starts and 48 further moves. DFT took a few steps in 14 trials, and went on to relax 5. The search was for the whole molecule, and didn't look for its reactions, whose products may lie much lower. A further search with PET-MAD, from 80 more starts, let the molecule's ligands slip on its metal, and DFT's trials include its best whole poses. Starts were put in contact, so a barrier may lie between the gas and a structure here.", "known_errors": "This sort of face wasn't checked against measurements. On others r²SCAN+rVV10 mostly bound small adsorbates too strongly, with mean errors of 23% for atoms, radicals and CO on bare metals, 31% for other molecules there and 41% on bare conducting compounds. Against the RPA on its own structures, on Cu, Ru, Mo and TiN, r²SCAN+rVV10 bound molecules more strongly by 0.42 eV on average (44%, in 38 cases), and atoms and radicals by 0.45 eV (12%, in 17). rev-vdW-DF2 did so by 21% and 13%. In 70 random cases, two searches that were at least as thorough as this one differed by over 0.05 eV in five (by up to 1.2 eV, or about 50%), and in a sixth only one of them found a minimum with the molecule whole. So a lower structure is missed in a few per cent or more. In 25 cases, 1.3 to 2 times the area moved the energy by 0.02 eV on average (1%), and 0.19 at most. On ten metallic faces two more held layers moved CO's and O's energies by 0.06 eV on average (2%), and by 0.13 at most.", "notes": ["The full, ordered layer is an idealised ending."], "adsorption_energy_eV": {"r²SCAN+rVV10": -0.98, "rev-vdW-DF2": -0.84, "vdW-DF2": -0.8}, "agreement": "The 3 functionals agree on the sign. They span 0.18 eV, or 18% of r²SCAN+rVV10's value.", "log10_of_the_desorption_rate_per_s": {"about": "Only an estimate, which takes the binding energy for the barrier. Its prefactor of 1e16 per second is assumed, and could be off by two or three powers of ten. Each 0.1 eV of error in the energy is about another, and r²SCAN+rVV10 mostly binds too strongly, so the true rate is probably higher, and may lie outside the range. A reaction may come first.", "150 °C": {"r²SCAN+rVV10": 4, "range_over_the_functionals": [4, 6]}, "300 °C": {"r²SCAN+rVV10": 7, "range_over_the_functionals": [7, 9]}}, "in_r²SCAN+rVV10": {"geometry": {"about": "A bond here is a distance within 0.4 Å of the sum of two covalent radii, or 0.3 Å with H.", "binding": "No atom of it is within bonding distance of the surface. It accepts 2 hydrogen bonds.", "hydrogen_bonds_ang": [{"surface O–H···O": 2.23}, {"surface O–H···O": 2.28}], "height_of_its_lowest_O_over_the_outermost_O_ang": 2.61, "its_most_changed_bonds_free_and_adsorbed_ang": {"Co–C": [[2.052, 2.106], [2.092, 2.059], [2.091, 2.105], [2.063, 2.059]], "C–C": [[1.415, 1.439], [1.441, 1.42], [1.405, 1.42], [1.423, 1.409]]}, "largest_move_in_the_slab_but_for_H_ang": {"O": 0.04}, "shortest_distance_to_its_periodic_images_ang": 5.03}, "parts_of_the_energy_eV": {"straining_the_slab": 0.05, "straining_the_adsorbate": 0.02, "between_its_periodic_images_without_the_slab": -0.02, "joining_the_two_in_those_shapes": -1.03}, "rVV10's_term_within_the_whole_eV": -0.5, "bader_charges_e": {"net_on_the_adsorbate's_atoms": 0.06, "at_its_closest_bonds_before_and_after": {"surface H (which had bonds to 1 O)": [0.61, 0.62], "adsorbate O (which had bonds to 1 C)": [-1.19, -1.2]}}, "dipole_of_the_free_adsorbate_debye": 3.1, "work_function_clean_and_covered_eV": [3.53, 3.02], "other_relaxed_structures": [{"binding": "No atom of it is within bonding distance of the surface, and it has no ordinary hydrogen bond.", "energy_from_the_same_zero_eV": -0.53}], "structure": {"about": "In Å, from the slab's nearest atom, with z along the outward normal.", "cell_ang": [[10.347, 0.0, 0.0], [-5.174, 8.961, 0.0], [0.0, 0.0, 31.0]], "adsorbate": ["Co -2.52 -3.48 2.16", "C -1.77 -5.43 1.89", "C -1.35 -4.86 3.15", "C -2.50 -4.57 3.93", "C -3.63 -4.90 3.14", "C -3.18 -5.46 1.89", "H -1.12 -5.75 1.09", "H -0.33 -4.68 3.43", "H -2.51 -4.15 4.92", "H -4.66 -4.77 3.43", "H -3.82 -5.81 1.09", "C -1.32 -2.31 1.77", "O -0.54 -1.48 1.58", "C -3.75 -2.34 1.79", "O -4.54 -1.53 1.59"], "nearest_atoms_of_the_slab": ["H 0.00 0.00 0.00", "H -5.13 -0.01 0.00", "H -2.56 -4.19 -0.03", "O 0.02 -5.86 -1.06", "O -5.15 -5.86 -1.06", "O -2.57 -4.35 -0.99", "O -2.56 -7.35 -1.06", "O 0.02 0.10 -0.96", "O -5.15 -2.88 -1.08", "O 0.02 -2.88 -1.08", "O -5.15 0.10 -0.96", "Ti -1.67 -5.92 -2.09", "O -2.56 -1.39 -1.07", "Ti -4.25 -7.29 -2.08", "Ti -4.36 -4.37 -2.10", "Ti -4.25 -1.45 -2.10"]}}, "as_the_other_functionals_relaxed_it": {"rev-vdW-DF2": {"lattice_longer_by_percent": 0.1, "binding": "No atom of it is within bonding distance of the surface. It accepts 1 hydrogen bond.", "distance_from_its_Co_to_H_ang": 2.31}, "vdW-DF2": {"lattice_longer_by_percent": 2.5, "binding": "No atom of it is within bonding distance of the surface, and it has no ordinary hydrogen bond.", "distance_from_its_Co_to_H_ang": 2.48}}, "orbital_levels_from_the_vacuum_eV": {"about": "An empty level within 1.2 eV of the vacuum is left out.", "r²SCAN+rVV10": {"free_adsorbate": {"highest_filled": -5.24, "lowest_empty": -2.22}}}, "runs_below": "They are those on the slab with its adsorbate, and any that ran out of memory. The references' had like inputs, and are left out with their warnings. The first steps were stopped after six on purpose, which the DFT code can call a failure.", "run_times": ["relaxations with a learned potential, and not DFT (127 atoms): 58 s on one shared H100.", "search for poses with the learned potential PET-MAD-S 1.6.0 and D3, 2 runs (127 atoms): 1,518 to 1,821 s each on 16 vCPUs (AMD EPYC).", "r²SCAN+rVV10 first steps from several poses in the DFT code, 4 runs (127 atoms): 420 to 1,939 s each on 8 vCPUs (AMD EPYC, Intel Xeon).", "r²SCAN+rVV10 relaxation, 7 runs (127 atoms): 569 to 1,964 s each on 8 vCPUs (AMD EPYC, Intel Xeon).", "r²SCAN+rVV10 single point (127 atoms): 5,156 s on 16 vCPUs (Intel Xeon).", "r²SCAN+rVV10 single point (127 atoms): 593 s on 8 vCPUs (AMD EPYC).", "run in the DFT code that needed more memory: 444 s on 8 vCPUs (AMD EPYC).", "rev-vdW-DF2 relaxation (127 atoms): 1,053 s on 8 vCPUs (Intel Xeon).", "rev-vdW-DF2 single point (127 atoms): 381 s on 8 vCPUs (Intel Xeon).", "vdW-DF2 relaxation (127 atoms): 1,486 s on 8 vCPUs (Intel Xeon).", "vdW-DF2 single point (127 atoms): 118 s on 16 vCPUs (AMD EPYC)."]}